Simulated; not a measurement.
{"formula": "Sc7Zr2", "space_group": "Cmcm", "property": "relaxed structure and formation energy", "method": {"name": "r²SCAN", "program": "dft", "known_error": "On alloys and other crystals with few anions or none in our tests, it missed measured formation enthalpies by 0.05 eV per atom and volumes by 1.5% on average. Its competing phases and elements may have used any of our builds. Put on one zero, their energies agreed within 0.13 meV per atom in nine of ten, but about one magnetic run in fifty ended in another state."}, "notes": ["A learned potential took the relaxation's first steps, and DFT finished it. No distortion of lower symmetry was looked for, except any that an order of spins or orbitals brings, so the crystal may be unstable against one.", "The hull is built from a list of measured and predicted phases of these elements, in the same method. Most of those were relaxed by a learned potential and then loosely by DFT, which in a few left the potential's cell as it was.", "In our tests the cohesive energies of 22 transition metals missed by 0.4 eV per atom on average, and a compound carries its elements' errors in proportion.", "The states at the Fermi level are averaged over about 0.1 eV.", "A label such as Sc1 counts that element's sites, in the structure's order.", "The formation energy is relative to hcp Sc (ferromagnetic in r²SCAN, unlike the real metal; the moments lower that metal by about 40 meV per Sc atom) and ω-Zr (lower in r²SCAN than its usual form).", "r²SCAN can give a metal moments that are too large, or that the real one lacks, and can choose the wrong order."], "caution": "Some of these results are doubtful; see the notes after them.", "structure": {"cell": {"a": 9.916, "b": 5.702, "c": 15.551}, "sites": [["Sc", "4c", 0, 0.1647, 0.25], ["Sc", "8g", 0.1642, 0.6709, 0.25], ["Sc", "16h", 0.1662, 0.3332, 0.0814], ["Zr", "8f", 0, 0.1656, 0.5797]], "relaxed_in": "r²SCAN", "before_relaxation": {"source": "a guess, made by putting other elements into another crystal's structure, and relaxing or resizing it with learned potentials", "space_group": "Cmcm", "cell": {"a": 9.972, "b": 5.737, "c": 15.489}, "sites": [["Sc", "4c", 0, 0.1631, 0.25], ["Sc", "8g", 0.1628, 0.6738, 0.25], ["Sc", "16h", 0.165, 0.3331, 0.0823], ["Zr", "8f", 0, 0.1608, 0.5806]]}}, "values": {"formation_energy_eV_per_atom": 0.011, "energy_above_hull_meV_per_atom": 16, "cohesive_energy_eV_per_atom": 4.39, "band_gap_eV": 0.0, "states_at_fermi_level_per_eV_per_atom": 1.05, "unenhanced_sommerfeld_coefficient_mJ_per_K2_per_mol_of_atoms": 2.47, "density_g_per_cm3": 3.76, "volume_Å3_per_atom": 24.42, "magnetic_order": "ferromagnetic", "kind_of_order_is_decided_in_this_method": false, "net_moment_μB_per_formula_unit": 3.05, "dimensions_of_bonding": 3, "is_polar": false, "nearest_neighbours_Å": {"Zr–Zr": 3.11, "Sc–Zr": 3.15, "Sc–Sc": 3.17}, "neighbours": {"Sc1": "10 Sc at 3.24 to 3.33 Å and 2 Zr at 3.25 Å [anticuboctahedron]", "Sc2": "2 Zr at 3.25 Å and 10 Sc at 3.25 to 3.33 Å [anticuboctahedron]", "Sc3": "4 Zr at 3.15 to 3.31 Å and 8 Sc at 3.17 to 3.30 Å [anticuboctahedron]", "Zr": "1 Zr at 3.11 Å and 11 Sc at 3.15 to 3.31 Å [anticuboctahedron]"}, "lowest_mixture_of_other_formulas": [{"formula": "Sc", "share_of_atoms": 0.75}, {"formula": "ScZr8", "space_group": "P6/mmm", "share_of_atoms": 0.25, "formation_energy_eV_per_atom": -0.02, "structure_is_by_analogy": true}], "energy_above_that_mixture_meV_per_atom": 16}, "notes_on_the_results": {"notes": ["Learned potentials relaxed some other structures of this formula and put them higher, and DFT didn't calculate them. The nearest is in space group P-31m, and is estimated to lie about 65 meV per atom higher.", "The relaxed crystal is itself among the listed phases, one built by analogy with a form of Zr₂Ni₇.", "The magnetic order is undecided, since the lowest states are too close to rank with confidence."]}, "run_times": {"relaxation_and_ground_state": ["The learned potential PET-MAD, first guess at the structure, which DFT may not use (18 atoms): 11 s on 4 vCPUs (AMD EPYC).", "r²SCAN single point, 2 runs (18 atoms): 16 s (72 k-points, light settings) and 37 s (24 k-points, spin-polarised) on 4 vCPUs (AMD EPYC).", "r²SCAN single point, 83 runs (spin-polarised): from 16 s (18 atoms, 72 k-points, light settings) to 72 s (18 atoms, 240 k-points) on 16 vCPUs (AMD EPYC), summing to 48 min.", "r²SCAN relaxation (18 atoms, 96 k-points, spin-polarised, 5 steps): 54 s on 16 vCPUs (AMD EPYC).", "r²SCAN single point with band energies (18 atoms, 240 k-points, bands at 111 k-points, spin-polarised): 84 s on 16 vCPUs (AMD EPYC).", "Together these used 13 vCPU-hours."]}}